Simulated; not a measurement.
{"material": "A free film of rutile (P4₂/mnm) SnO2 with (101) faces, 6 layers of cations thick, at -2% biaxial strain, bare", "series": ["A free film of rutile (P4₂/mnm) SnO2 with (101) faces, 6 layers of cations thick, bare. What changes is the strain.", "A free film of a compound in the phase rutile (P4₂/mnm) with (101) faces, 6 layers of cations thick, at -2% biaxial strain, bare. What changes is the compound."], "method": "Plane-wave PAW DFT in VASP 6.6.1, with static nuclei and a 600 eV cutoff, on a neutral periodic film of Sn12O24 with 14 Å of vacuum and a dipole correction. It was cut from the crystal's r²SCAN+rVV10 structure (indexed on a cell of 4.748, 4.748 and 3.201 Å at 90.0°, 90.0° and 90.0°), with a face of 4.653 × 5.611 Å at 90.0°. Energies are on a 2×3 k-mesh that is shifted off Γ. Levels are on a 4×4 one with Γ, which can miss a band's edge, and so are HSE06's energies, as differences from r²SCAN+rVV10's. One-shot HSE06 is HSE06's energy and levels on r²SCAN+rVV10's orbitals, without self-consistency. There is no vibrational energy, substrate or electrode. The learned potential PET-MAD, with an electrostatic term of ours, relaxed 173 arrangements of a face on 1 cut between the layers of cations, with the inside held, and then 10 whole films. It also relaxed 5 starts made from the forms that like films take at another thickness or strain, in a smaller cell or in a like compound. With steps from PET-MAD, r²SCAN+rVV10 relaxed 1 structure. No larger cell was searched, and no other phase unless this film or a like one fell into it. Every atom was free, with no symmetry. The other functionals' values are single points on that structure and on its crystal's. By our own marks, a film keeps its phase if at most a twentieth of its middle layers' bonds break, as few are new, and as vectors they lie within 0.35 Å of the crystal's on average. A bond that moves by over 1.2 Å counts as broken.", "known_errors": ["r²SCAN+rVV10's bare surface energies, as means over Wulff shapes, against 17 measured on oxides, nearly all by calorimetry on powders: 28% off on average (our mark is 25%), and 7 are too large in size; the changes between them are 79% off (mark 50%), and 37 of 49 go the right way. This missed our marks. The measurements disagree too: monoclinic ZrO2 has 3.45 J/m² by its heat of solution (Radha et al., 2009), and 1.93 by that of adsorbing water (Drazin and Castro, 2015).", "r²SCAN+rVV10's shifts of the outer atoms, against 18 from diffraction on TiO2, Al2O3, MgO and ZnO: 64% off on average (our mark is 40%), and 12 are too large in size; 16 of 18 have the right sign. This missed our marks.", "The crystals' ionisation energies in HSE06, one-shot or self-consistent, against 9 from photoemission on oxides and GaN: 7% off on average (our mark is 10%), and 3 are too large in size; the changes between them are 71% off (mark 50%), and 24 of 27 go the right way. This missed our marks.", "A search with twice the effort, from another seed, found a lower form, by over 0.02 J/m², in 0 of 40 bare films that keep their phase. The largest gain was 0.00 J/m², or 0% of their mean surface energy.", "The records give the forms so found, but a film with no such start may have missed as much.", "In PBEsol, Quantum ESPRESSO's energies for each area differ from VASP's by 1.1% on average, in 82 of our bare films.", "On average over the 16 of our bare SnO2 films that had both, one-shot HSE06 differs from self-consistent HSE06 by 1.1% in the energy for each area, +0.05 eV (+0.6%) in the ionisation energy and +0.01 eV (+0.5%) in the gap."], "thickness_at_the_crystal's_density_nm": 1.62, "r²SCAN+rVV10_phase": "Of the 36 bonds that its middle has as cut, it has broken 0, and it has made 0 new. As vectors they lie 0.05 Å from the crystal's. The coordination there is 6.0. So it keeps its phase.", "energies": {"about": "The film's energy over that of its crystal under the same strain, for the area of its two faces, so it's their mean.", "surface_energy_J_per_m2": {"r²SCAN+rVV10": 1.878, "r²SCAN": 1.662, "PBEsol": 1.492, "LDA": 1.747, "one-shot HSE06": 1.583, "spread_as_percent_of_the_main_value": 21}, "the_compound's_usual_phase": "rutile (P4₂/mnm)", "the_film's_energy_over_that_phase's_crystal_meV_per_cation": {"r²SCAN+rVV10": 541.5, "r²SCAN": 490.8, "PBEsol": 446.0, "LDA": 490.4, "one-shot HSE06": 461.5}, "its_own_crystal's_part_of_that_meV_per_cation": {"r²SCAN+rVV10": 31.4, "r²SCAN": 39.3, "PBEsol": 40.7, "LDA": 16.0, "one-shot HSE06": 31.5}}, "r²SCAN+rVV10_stress": {"about": "The film's stress beyond its crystal's, as the mean of its two faces. It's positive where a face would shrink, and x is along the cell's first axis.", "surface_stress_N_per_m": {"xx": 3.53, "yy": 3.54, "xy": 0.0}, "the_crystal's_own_GPa": {"xx": -6.34, "yy": -7.95, "xy": 0.0}}, "levels_eV": {"the_top's_vacuum_over_the_bottom's": {"r²SCAN+rVV10": 0.0, "r²SCAN": 0.0, "PBEsol": 0.0, "LDA": 0.0}, "about_the_edges": "Against the vacuum beside each face. The film's own edges are its last filled and first empty levels, wherever in the film they lie. The crystal's edges are those of the bulk, placed by the mean potential at the middle layers' cations, so they leave out surface states and confinement.", "the_film's_own_edges": {"r²SCAN+rVV10": {"top": {"ionisation_energy": 7.66, "electron_affinity": 6.05}, "bottom": {"ionisation_energy": 7.66, "electron_affinity": 6.05}, "gap": 1.61}, "one-shot HSE06": {"top": {"ionisation_energy": 8.51, "electron_affinity": 5.85}, "bottom": {"ionisation_energy": 8.51, "electron_affinity": 5.85}, "gap": 2.66}}, "the_crystal's_edges": {"r²SCAN+rVV10": {"top": {"ionisation_energy": 7.89, "electron_affinity": 5.9}, "bottom": {"ionisation_energy": 7.89, "electron_affinity": 5.9}, "gap": 1.99}, "one-shot HSE06": {"top": {"ionisation_energy": 8.76, "electron_affinity": 5.67}, "bottom": {"ionisation_energy": 8.76, "electron_affinity": 5.67}, "gap": 3.09}}}, "r²SCAN+rVV10_structure": {"about": "Coordinations are Hoppe's effective ones, with their weighted bond lengths. An anion's charge is Bader's, with its hydrogens'. A face's anions are those down to 1.2 Å under its outer layer of cations.", "space_group_within_0.05_A": "P2_1/c", "its_cut_leaves_two_like_faces": true, "the_crystal": {"coordination": 6.0, "bond_A": 2.047, "bader_charge_e": 2.61, "anions": ["4 O on 3 cations at 2.05 Å, -1.31 e"]}, "layers_of_cations_from_the_top": {"coordination": [4.9, 5.9, 6.0, 6.0, 5.9, 4.9], "bond_A": [2.032, 2.046, 2.048, 2.048, 2.046, 2.031], "bader_charge_e": [2.48, 2.61, 2.61, 2.61, 2.61, 2.48]}, "spacings_between_them_A": [2.653, 2.711, 2.691, 2.711, 2.653], "their_changes_from_the_crystal's_percent": [-1.7, 0.5, -0.3, 0.5, -1.7], "each_face's_anions_and_any_foreign_ones_inside": {"top": ["2 O on 2 cations at 1.98 Å, -1.20 e", "2 O on 3 cations at 2.11 Å, -1.27 e"], "bottom": ["2 O on 2 cations at 1.98 Å, -1.20 e", "2 O on 3 cations at 2.11 Å, -1.27 e"]}, "cell_A": [[4.653, 0.0, 0.0], [0.0, 5.611, 0.0], [0.0, 0.0, 29.2]], "fractional_positions": {"O": "0.1761 0.4264 0.7602; 0.3274 0.9264 0.7602; 0.8159 0.8327 0.7053; 0.6875 0.3327 0.7052; 0.1885 0.1086 0.6646; 0.3148 0.6086 0.6646; 0.6890 0.0155 0.6104; 0.8142 0.5155 0.6104; 0.3157 0.2957 0.5745; 0.1874 0.7957 0.5745; 0.6907 0.7049 0.5182; 0.8124 0.2049 0.5182; 0.3124 0.9806 0.4818; 0.1907 0.4807 0.4818; 0.8157 0.8898 0.4255; 0.6874 0.3898 0.4255; 0.1889 0.1700 0.3896; 0.3141 0.6700 0.3896; 0.6884 0.0769 0.3354; 0.8146 0.5769 0.3354; 0.1874 0.8528 0.2948; 0.3157 0.3527 0.2948; 0.6760 0.7591 0.2398; 0.8270 0.2591 0.2398", "Sn": "0.0379 0.1355 0.7298; 0.4656 0.6354 0.7298; 0.9941 0.8105 0.6389; 0.5091 0.3105 0.6389; 0.4985 0.9999 0.5461; 0.0046 0.4999 0.5461; 0.5046 0.6857 0.4539; 0.9985 0.1857 0.4539; 0.0090 0.8750 0.3611; 0.4940 0.3750 0.3611; 0.5377 0.0500 0.2702; 0.9654 0.5500 0.2702"}}, "run_times": ["a crystal's r²SCAN+rVV10 relaxation in VASP, with steps from PET-MAD, 2 runs (6 atoms): 346 to 398 s each on 16 vCPUs (AMD EPYC).", "a search of the faces with the learned potential PET-MAD, 2 runs (36 atoms): 88 to 123 s each on 16 vCPUs (AMD EPYC).", "a film's r²SCAN+rVV10 relaxation in VASP, with steps from PET-MAD (36 atoms): 1,175 s on 16 vCPUs (AMD EPYC).", "relaxations with the learned potential PET-MAD (36 atoms): 26 s on 8 vCPUs (AMD EPYC).", "a film's single points in VASP, in r²SCAN+rVV10, r²SCAN, PBEsol and the LDA, with Bader's charges by critic2 (36 atoms): 1,008 s on 16 vCPUs (AMD EPYC).", "a film's one-shot HSE06 single point in VASP, after one in r²SCAN+rVV10 (36 atoms): 2,807 s on 16 vCPUs (Intel Xeon).", "a crystal's single points in VASP, in r²SCAN+rVV10, r²SCAN, PBEsol and the LDA, with Bader's charges by critic2, 2 runs (6 atoms): 233 to 246 s each on 8 vCPUs (AMD EPYC).", "a crystal's one-shot HSE06 single point in VASP, after one in r²SCAN+rVV10, 3 runs (6 atoms): 336 to 449 s each on 16 vCPUs (AMD EPYC, Intel Xeon).", "a crystal's single points in VASP, in r²SCAN+rVV10, r²SCAN, PBEsol and the LDA, with Bader's charges by critic2 (6 atoms): 265 s on 16 vCPUs (Intel Xeon)."]}